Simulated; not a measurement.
{"formula": "SrMg2CoGa", "space_group": "P4/mmm", "property": "magnetic ground state among collinear orders", "method": {"name": "r²SCAN", "program": "dft", "known_error": "On metals of V to Ni other than oxides and halides in our tests, it told rightly whether a magnet has a net moment or is an antiferromagnet in 82 of 96, made strong magnets' net moments 14% too large on average, and gave moments to 13 of 22 that have no magnetic order. Its competing phases and elements may have used any of our builds. Put on one zero, their energies agreed within 0.13 meV per atom in nine of ten, but about one magnetic run in fifty ended in another state."}, "notes": ["The moments are spins alone, and a site's is that within a sphere whose radius is about 0.4 of its atom's shortest bond.", "r²SCAN puts the magnetic metals Cr, Fe and Co too low in energy beside many of their compounds, so one that has been made can seem unstable, most of all where that element is among its competing phases.", "Plain r²SCAN's moments in the antiferromagnetic metals that we tested were about right where the measured ones are large, but 1 to 2 μB too high where those are about 2 μB or less. Plain r²SCAN also gives moments, small or large, to many metals that have no magnetic order."], "caution": "Some of these results are doubtful; see the notes after them.", "structure": {"cell": {"a": 4.906, "c": 4.673}, "sites": [["Sr", "1a", 0, 0, 0], ["Mg", "2e", 0, 0.5, 0.5], ["Co", "1d", 0.5, 0.5, 0.5], ["Ga", "1c", 0.5, 0.5, 0]], "relaxed_in": "r²SCAN", "starting_structure": "a calculated one from the Alexandria database"}, "values": {"magnetic_order": "antiferromagnetic", "kind_of_order_is_decided_in_this_method": true, "net_moment_μB_per_formula_unit": 0.0, "site_moments_μB": {"Co": [1.16, -1.16]}, "list_of_orders": [{"order": "the ground state's order (spins opposed in all of the Co–Co pairs at 4.65 Å and all at 4.88 Å)", "energy_meV_per_magnetic_atom": -47}, {"order": "spins opposed in all of the Co–Co pairs at 4.65 Å and half at 4.88 Å", "energy_meV_per_magnetic_atom": -28}, {"order": "spins opposed in all of the Co–Co pairs at 4.65 Å and none at 4.88 Å", "energy_meV_per_magnetic_atom": -26}, {"order": "spins opposed in none of the Co–Co pairs at 4.65 Å and all at 4.88 Å", "energy_meV_per_magnetic_atom": -25}, {"order": "parallel spins (0.4 μB on Co)", "energy_meV_per_magnetic_atom": 0}]}, "ground_state": {"method": "r²SCAN", "program": "dft", "energy_above_hull_meV_per_atom": 147}, "notes_on_the_results": {"notes": ["By their coarse meshes of k-points, the list's energies can be several meV off.", "Spins are opposed in all of the Co–Co pairs at 4.67 Å and in all at 4.91 Å. The spins form alternating (111) layers, 2.8 Å apart.", "This is the lowest state found from eight collinear starts. The list's distances and energies, per Co, are from rougher runs with fewer k-points, on the structure relaxed from parallel spins. With the two compared states relaxed and with the full k-points, this state lies 53 meV per Co below parallel spins. The list leaves out further states, from +7.4 up."]}}